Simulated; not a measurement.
{"formula": "Y3ScO6", "space_group": "R-3", "property": "point defect", "of": {"defect": "O vacancy", "site": ["O", "18f", 0.0274, 0.2092, 0.4033]}, "method": {"name": "DD-RSH-CAM supercell at one k-point, with the atoms relaxed from where r²SCAN left them after a search in PBEsol, and corrected for its size, with r²SCAN's changes of energy in a larger supercell of 180 atoms", "program": "VASP 6.6.1, with our DFT code for the band gap and the permittivities, and pydefect 0.10.1 for the correction", "known_error": "Seven anion vacancies' levels were 0.2 eV from measured ones on average; those tests had no larger supercell and no relaxation in the hybrid."}, "notes": ["An element's sites are numbered in the order in which the structure lists them.", "The remaining notes are on the crystal's structure and ground state.", "The gap in r²SCAN is typically 20 to 30% too narrow, by our tests."], "caution": "Some of these results are doubtful; see the notes after them.", "values": {"host_band_gap_eV": 7.54, "stable_charges": [2, 1, 0, -1, -2], "further_charges_may_be_stable": true, "transition_levels": [{"charges": "+2/+1", "above_valence_band_eV": 4.15, "below_conduction_band_eV": 3.39}, {"charges": "+1/0", "above_valence_band_eV": 5.24, "below_conduction_band_eV": 2.3}, {"charges": "0/-1", "above_valence_band_eV": 6.87, "below_conduction_band_eV": 0.67}, {"charges": "-1/-2", "above_valence_band_eV": 7.17, "below_conduction_band_eV": 0.38}], "capture_of_a_carrier": {"charge_before": 1, "captures": "hole", "zero_phonon_line_eV": 4.15, "relaxation_energy_eV": 1.05, "mean_phonon_energy_meV": 53, "huang_rhys_factor": 19.8, "classical_barrier_to_nonradiative_capture_eV": 2.27, "emission_peak_if_radiative_eV": 3.09, "emission_width_at_300_K_eV": 0.63}}, "structure": {"cell": {"a": 9.444, "c": 10.956}, "sites": [["Y", "18f", 0.0412, 0.267, 0.2058], ["Sc", "3a", 0, 0, 0], ["Sc", "3b", 0, 0, 0.5], ["O", "18f", 0.0278, 0.1856, 0.8797], ["O", "18f", 0.0274, 0.2092, 0.4033]], "relaxed_in": "r²SCAN", "starting_structure": "a calculated one from the Materials Cloud three-dimensional crystals database, as copied in the data set Massive Atomic Diversity"}, "ground_state": {"method": "r²SCAN", "program": "our DFT code", "energy_above_hull_meV_per_atom": 0, "magnetic_order": "none"}, "notes_on_the_results": {"notes": ["Charges from +2 to −4 were calculated, in a supercell of 80 atoms whose images lie 11.0 Å apart. There, at one mean-value k-point, away from Γ, VASP relaxed 36 defect structures with PBEsol, and then, with r²SCAN, the best at each charge that the defect held. A relaxation stops, often at its first step in the second functional, once it is predicted to gain under 4 meV more in the first or 8 meV in the second, and that gain is counted. One that runs out of steps may have up to 50 meV left. The size correction (after Kumagai and Oba) uses a static permittivity of 12.2 to 13.6 by axis. Each of two sites of O had its own search through the charges. The numbers here are for the site O2, on which the defect costs least in r²SCAN, to within 0.1 eV, in mid-gap.", "VASP then relaxed the perfect cell and seven of the defect's structures in DD-RSH-CAM, on the same lattice. The perfect cell's atoms moved by up to 0.02 Å, which gained 0.05 eV, and the defect's structures were given the same moves beforehand. The valence-band top is the perfect cell's highest level, moved by r²SCAN's step from its k-point to the true top. The gap of 7.54 eV is DD-RSH-CAM's by our DFT code on r²SCAN's structure, less the 0.03 eV by which relaxing narrowed it at the cell's k-point. DD-RSH-CAM's share of exact exchange falls from 100% at short range to 26% at long range, which is the inverse of the crystal's electronic permittivity, and is half way between at 0.3 Å.", "The study in r²SCAN has these doubts. A charge more negative than −2 would be unusual for this defect, and isn't counted. Whether a charge more negative than −2 is stable isn't known, since that turns on an energy that this method can't give. The hybrid started only from its structures, so a level beside a charge of −3 isn't settled here either.", "With r²SCAN, VASP also relaxed the states that are stable or nearly so in a larger supercell, of 180 atoms whose images lie 14.5 Å apart, and corrected them likewise. That changed their energies by −0.06 eV at +2, −0.02 eV at +1, +0.01 eV at 0, +0.03 eV at −1, +0.06 eV at −2, +0.06 eV at −3 and +0.07 eV at −4. DD-RSH-CAM wasn't run in that cell, and its energies at those charges are given the same changes.", "As the Fermi level rises through the gap, the defect's charge seems to go from +2 to +1, then 0, then −1, then −2, then −3. (+2/+1) lies 4.15 eV above the valence-band top and 3.39 eV below the conduction-band bottom. (+1/0) lies 5.24 eV above the valence-band top and 2.30 eV below the conduction-band bottom. (0/−1) lies 6.87 eV above the valence-band top and 0.67 eV below the conduction-band bottom. (−1/−2) lies 7.17 eV above the valence-band top and 0.38 eV below the conduction-band bottom. (−2/−3) isn't settled, and came out 7.24 eV above the valence-band top and 0.30 eV below the conduction-band bottom.", "Counting from the valence-band top, the study from r²SCAN's energies, in HSE06's gap of 6.2 eV, has (+2/+1) at 3.14 eV; (+1/0) at 4.23 eV; (0/−1) at 5.65 eV; (−1/−2) at 6.03 eV; (−2/−3) at 6.03 eV. That puts (+2/+1) 3.07 eV, (+1/0) 1.98 eV, (0/−1) 0.57 eV, (−1/−2) 0.19 eV and (−2/−3) 0.18 eV below HSE06's conduction-band bottom. Not all of that study's levels are settled.", "At a charge of +2, its nearest Sc (at first 2.14 Å away) moves about 0.25 Å outwards, and its 3 nearest Y (at first 2.22 to 2.34 Å away) move by 0.2 to 0.4 Å outwards. At a charge of +1, with one unpaired electron and 73% of the atoms' spin on three Y and one Sc, its nearest Sc (at first 2.14 Å away) moves about 0.15 Å outwards, and its 3 nearest Y (at first 2.22 to 2.34 Å away) move about 0.15 Å outwards. At a charge of 0, its nearest Sc (at first 2.14 Å away) moves about 0.05 Å outwards, and its 3 nearest Y (at first 2.22 to 2.34 Å away) move about 0.05 Å outwards. At a charge of −1, with one unpaired electron and 75% of the atoms' spin on one Sc and four Y, its nearest Sc (at first 2.14 Å away) moves by under 0.05 Å on average, and its 3 nearest Y (at first 2.22 to 2.34 Å away) move by under 0.05 Å on average. At a charge of −2, its nearest Sc (at first 2.14 Å away) moves about 0.05 Å inwards, and its 3 nearest Y (at first 2.22 to 2.34 Å away) move by under 0.05 Å on average.", "The defect's own relaxation in DD-RSH-CAM gained 0.01 eV at +2, 0.05 eV at +1, 0.04 eV at 0, 0.01 eV at −1, 0.02 eV at −2, 0.03 eV at −3 and 0.05 eV at −4.", "At a charge of +1 the defect can capture a hole from the valence-band top, which frees 4.15 eV. The atoms then move, by 2.8 amu^½ Å in mass-weighted distance, and give 1.05 eV to phonons, so the emission peaks at 3.09 eV. Of that relaxation, 0.35 eV is the correction for the cell's size, mostly for the ions' polarisation beyond it. The motion and its forces are only those within the cell. By the forces that set off that motion, the phonons' mean energy is 53 meV, and so the Huang–Rhys factor is 20. That makes the band 0.56 eV wide at half its height in the cold, and 0.63 eV at 300 K. The two states' parabolas cross 2.3 eV up, which is the classical barrier to capture without light. Any error in DD-RSH-CAM's gap passes into these energies. Stiff modes rule the phonons' mean energy, so the Huang–Rhys factor is a lower bound. This hybrid's light wasn't checked against measurement.", "At a charge of −3 the defect has more electrons than its kind usually holds. The extra electrons may be trapped on the host's atoms beside it, and no run shows whether they would be lower if trapped far away.", "The levels on the other site are only for information, and are from r²SCAN's energies in the first supercell, counted from HSE06's valence-band top. On O1 it costs 0.08 eV more in mid-gap, and has (+2/+1) at 3.00 eV; (+1/0) at 4.22 eV; (0/−1) at 5.69 eV; (−1/−2) at 5.93 eV; (−2/−3) at 6.08 eV.", "In the study in r²SCAN, the last electron at a charge of −1 and −2 is bound hardly more deeply, if at all, than one that traps itself in the perfect crystal, which gains 0.56 eV with its self-interaction avoided. So it may belong or pass to the host, and those charges may not be stable. In our tests on nine oxides of Zn, Cd or main-group metals, DD-RSH-CAM's gap was always wider than the measured one, by 0.7 eV on average. So this gap may be too wide, and levels may lie nearer one edge or both than is given."]}, "run_times": {"this_property": ["Our DFT code, r²SCAN DFPT permittivity and Born charges with their ground state (20 atoms, 54 k-points, further k-points of its own for the field's response): 11 s on 16 vCPUs (AMD EPYC).", "Our DFT code, RPA@r²SCAN dielectric matrix at one q-point with its ground state (20 atoms, 4 k-points, 1,177 empty bands, 150 eV screening cutoff): 27 s on 16 vCPUs (AMD EPYC).", "Our DFT code, DD-RSH-CAM single point (20 atoms, 3×3×3 k-mesh): 38 s on 16 vCPUs (AMD EPYC).", "Our DFT code, DD-RSH-CAM's screened stand-in single point with band energies (20 atoms, 3×3×3 k-mesh, bands at 6 k-points): 99 s on 16 vCPUs (AMD EPYC).", "Our DFT code, r²SCAN single point (20 atoms, 54 k-points): 10 s on 4 vCPUs (Intel Xeon 6975P-C).", "Our DFT code, HSE06 single point with band energies (20 atoms, 3×3×3 k-mesh, bands at 6 k-points): 87 s on 16 vCPUs (AMD EPYC).", "Our DFT code, r²SCAN single point with band energies (20 atoms, 81 k-points, bands at 4 k-points): 8 s on 4 vCPUs (AMD EPYC 9R45).", "Our DFT code, r²SCAN DFPT Γ-point phonons, permittivity and Born charges with their ground state (20 atoms, 54 k-points, further k-points of its own for the field's response): 1.7 min on 16 vCPUs (Intel Xeon).", "pydefect, finite-size charge corrections, 58 runs: 2 to 3 s each on 4 vCPUs, summing to 2.3 min.", "Its runs, timed or not, include those on the perfect crystal, and the semilocal search for the defect's structures."]}}